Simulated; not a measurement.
{"formula": "BaAg2GeSe4", "space_group": "I222", "property": "Seebeck coefficient against doping and temperature", "of": {"carriers": "electrons"}, "method": {"name": "Boltzmann equation at a constant relaxation time, on HSE06's bands with spin–orbit coupling, as our own script fitted them to its levels and r²SCAN's", "program": "The DFT code and BoltzTraP2 26.3.1", "known_error": "In our tests on 16 doped crystals with gaps under 1 eV in r²SCAN, it missed 66 measured coefficients by 20 μV/K in the median, and nine in ten by under 70."}, "notes": ["BoltzTraP2 interpolated the bands from 108 k-points that symmetry leaves distinct, and misses further points near the edges by about 1 meV.", "Each mass is that of one parabolic band with as many electrons and the same conductivity or Seebeck coefficient.", "The values without an axis are for grains of all orientations side by side.", "While one sign of carrier conducts, the coefficient depends on how the relaxation time changes with energy, and not on its length. The second set of values has scattering in proportion to the density of states, which in doped crystals missed measurements by more, nearly always falling short, and sometimes had the wrong sign.", "Doping only moves the Fermi level in the static crystal's bands, which is crude at 10²¹ per cm³. Phonon drag and polarons are left out, and whether the crystal can be so doped or so heated isn't calculated.", "The remaining notes are on the crystal's structure and ground state.", "r²SCAN+rVV10 puts Cu's and Ag's filled d levels too high, so such a compound's gap is typically 0.6 to 1.1 eV too narrow, and can close."], "caution": "Some of these results are doubtful; see the notes after them.", "values": {"net_doping_per_cm3": [1e+18, 1e+19, 1e+20, 1e+21], "seebeck_coefficient_microvolt_per_K": {"300 K": [-398, -212, -76, null], "600 K": [-502, -307, -135, -58], "900 K": [-549, -366, -184, -76]}, "seebeck_coefficient_with_scattering_by_density_of_states_microvolt_per_K": {"300 K": [-332, -152, -45, null], "600 K": [-434, -242, -85, 43], "900 K": [-470, -295, -118, 28]}, "seebeck_coefficient_by_axis_microvolt_per_K": {"a": {"300 K": [-404, -219, -79, null], "600 K": [-510, -316, -141, -68], "900 K": [-558, -376, -193, -85]}, "b": {"300 K": [-400, -215, -76, null], "600 K": [-504, -309, -134, -46], "900 K": [-542, -364, -180, -63]}, "c": {"300 K": [-390, -204, -71, null], "600 K": [-492, -297, -128, -55], "900 K": [-544, -357, -176, -73]}}, "conductivity_over_relaxation_time_1e18_per_ohm_m_s": {"300 K": [0.069, 0.69, 7.0, null], "600 K": [0.069, 0.69, 6.8, 44], "900 K": [0.067, 0.65, 6.3, 40]}, "conductivity_over_relaxation_time_by_axis_1e18_per_ohm_m_s": {"a": {"300 K": [0.07, 0.71, 7.9, null], "600 K": [0.074, 0.75, 7.7, 58], "900 K": [0.075, 0.74, 7.3, 52]}, "b": {"300 K": [0.058, 0.59, 6.2, null], "600 K": [0.06, 0.6, 6.0, 34], "900 K": [0.058, 0.57, 5.5, 31]}, "c": {"300 K": [0.078, 0.77, 7.0, null], "600 K": [0.073, 0.72, 6.7, 38], "900 K": [0.067, 0.66, 6.1, 35]}}, "undoped_seebeck_coefficient_microvolt_per_K": {"600 K": 9, "900 K": -4}, "undoped_seebeck_coefficient_with_scattering_by_density_of_states_microvolt_per_K": {"600 K": 194, "900 K": 155}, "undoped_seebeck_coefficient_by_axis_microvolt_per_K": {"a": {"600 K": 60, "900 K": 16}, "b": {"600 K": 162, "900 K": 110}, "c": {"600 K": -252, "900 K": -180}}, "undoped_conductivity_over_relaxation_time_1e18_per_ohm_m_s": {"600 K": 0.00033, "900 K": 0.013}, "undoped_conductivity_over_relaxation_time_by_axis_1e18_per_ohm_m_s": {"a": {"600 K": 0.00038, "900 K": 0.015}, "b": {"600 K": 0.00034, "900 K": 0.013}, "c": {"600 K": 0.00027, "900 K": 0.01}}, "undoped_carriers_of_each_sign_per_cm3": {"600 K": 2300000000000000.0, "900 K": 9.4e+16}, "fermi_level_above_the_conduction_band_bottom_eV": {"300 K": [-0.05, 0.02, 0.15, null], "600 K": [-0.16, -0.04, 0.14, 0.48], "900 K": [-0.3, -0.12, 0.1, 0.44]}, "conductivity_mass_in_electron_masses": {"300 K": [0.41, 0.41, 0.4, null], "600 K": [0.41, 0.41, 0.41, 0.65], "900 K": [0.43, 0.43, 0.45, 0.71]}, "seebeck_mass_in_electron_masses": {"300 K": [0.47, 0.5, 0.56, null], "600 K": [0.53, 0.54, 0.57, 0.99], "900 K": [0.57, 0.57, 0.6, 0.87]}, "highest_power_factor_over_relaxation_time_1e10_W_per_m_K2_s": {"300 K": 5.3, "600 K": 15, "900 K": 23}, "doping_at_that_power_factor_per_cm3": {"300 K": 9e+20, "600 K": 1e+21, "900 K": 6e+20}, "seebeck_coefficient_at_that_power_factor_microvolt_per_K": {"300 K": -35, "600 K": -58, "900 K": -90}, "with_a_coefficient_of_at_least_100_microvolt_per_K": {"highest_power_factor_over_relaxation_time_1e10_W_per_m_K2_s": {"300 K": 4.3, "600 K": 12, "900 K": 23}, "doping_at_that_power_factor_per_cm3": {"300 K": 6e+19, "600 K": 1e+20, "900 K": 4e+20}, "seebeck_coefficient_at_that_power_factor_microvolt_per_K": {"300 K": -104, "600 K": -128, "900 K": -101}}, "gap_of_these_bands_eV": 0.93}, "structure": {"cell": {"a": 7.05, "b": 7.276, "c": 8.221}, "sites": [["Ag", "4i", 0, 0, 0.3148], ["Ba", "2b", 0.5, 0, 0], ["Ge", "2d", 0, 0.5, 0], ["Se", "8k", 0.1927, 0.3081, 0.8377]], "relaxed_in": "r²SCAN+rVV10", "starting_structure": "a measured one from the Crystallography Open Database"}, "ground_state": {"method": "r²SCAN+rVV10", "program": "dft", "energy_above_hull_meV_per_atom": 0, "magnetic_order": "none"}, "notes_on_the_results": {"notes": ["The bands are r²SCAN's, corrected by a fit to HSE06's own levels at 37 k-points. Near the edges the fit misses a point that is left out of it by about 1 meV, on average.", "The bands have a gap of 0.93 eV, against a gap of 0.42 eV in r²SCAN with spin–orbit coupling. HSE06 was made self-consistent on a thin k-mesh, which can widen a narrow gap by about 0.05 eV.", "Within 0.3 eV of their bottom, the conduction bands have minima at the zone-boundary point k = (0, 0, 1) (one valley) and at Γ (one valley, 0.06 eV higher). Here k is in the reciprocal axes of the conventional cell. Valleys with a barrier of under 15 meV between them count as one.", "The undoped crystal's own electrons and holes change the coefficient by 10 μV/K or more up to 10¹⁸ per cm³ at 900 K, and the second set's often at heavier doping and lower temperature too. Those values hang on the gap, and on giving electrons and holes the same relaxation time.", "The undoped values hang on the gap, and the coefficient above all on the assumption that electrons and holes have the same relaxation time. At 900 K the two sets disagree even in its sign, so the bands alone don't settle it. At 600 and 900 K they hold only for a perfect crystal, since a real one's defects can outnumber so few carriers. At 300 K the gap is too wide for the sums to give them.", "A null Seebeck coefficient at one doping is where the Fermi level would lie over 0.5 eV beyond the gap, which wasn't calculated.", "The highest power factor is sought among the dopings of 10¹⁷ to 10²¹ per cm³ that give the coefficient the carriers' own sign, and leave the Fermi level within 0.5 eV of the gap. At 300 and 600 K it is still rising at one of those limits. At 300, 600 and 900 K its coefficient is under 100 μV/K in size, so the carriers' own conduction of heat would leave a poor thermoelectric."]}, "run_times": {"this_property": ["r²SCAN single point, 2 runs (8 atoms): 8 s (4×4×4 k-mesh) and 15 s (192 k-points) on 4 vCPUs (AMD EPYC).", "r²SCAN single point with band energies, 2 runs (8 atoms, 108 k-points): 12 s (bands at 4 k-points) and 30 s (bands at 95 k-points) on 4 vCPUs (AMD EPYC).", "r²SCAN+SOC single point with band energies, 5 runs (8 atoms, 96 k-points): from 16 s (bands at 6 k-points) to 35 s (bands at 57 k-points) on 16 vCPUs (AMD EPYC), summing to 2.0 min.", "Gaussian-process model of a hybrid's correction to the bands, 3 runs: 1 s each on 4 vCPUs (Intel Xeon), summing to 3 s.", "HSE06+SOC single point with band energies, 2 runs (8 atoms, 16 k-points, light settings): 3.3 min (bands at 13 k-points) and 3.6 min (bands at 18 k-points) on 16 vCPUs (AMD EPYC).", "BoltzTraP2, band interpolation and Boltzmann transport (8 atoms, 4 bands, 108 irreducible k-points): 6 s on 4 vCPUs (Intel Xeon).", "BoltzTraP2, band interpolation and search for valleys (8 atoms, 4 bands, 108 irreducible k-points): 6 s on 4 vCPUs (Intel Xeon).", "Together these used 2.5 vCPU-hours."]}}